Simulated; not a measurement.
{"formula": "Li2ZrTeO6", "space_group": "R3", "property": "lattice thermal conductivity", "of": {"temperature_K": 300}, "method": {"name": "the phonons' Boltzmann equation with three-phonon, four-phonon and isotope scattering, and wave-like tunnelling between branches, on forces from r²SCAN", "program": "The DFT code, phono3py 4.13 and FourPhonon 1.3, with our own scripts for the force constants", "known_error": "In our test of r²SCAN near 300 K on 44 crystals that are bonded in three dimensions, it lay typically 13% above single crystals' measured values and 50% above polycrystals', and one in ten was off by a factor of 2."}, "notes": ["The conductivity is a mean over directions, for the perfect lattice as it is at 0 K, whether or not that survives to this temperature.", "The force constants were fitted to the forces in 142 randomly displaced supercells, with Born charges found by perturbation theory with r²SCAN.", "The strongest bonds set the cubic forces' share, which says little of a loosely held atom.", "The carriers' medians are weighted by the heat that each mode carries, and that of the free path needn't be the product of the other two. These medians follow whichever modes still carry the heat, so more scattering can raise them.", "Branches are counted from the lowest at each wavevector.", "The phonons' mesh has 1,089 wavevectors, and a listed mode's share of the heat is that of all its equivalent wavevectors together. The modes nearest Γ also stand for the longer waves that the mesh misses, so their shares, and those of the lowest frequencies, depend on the mesh.", "Tunnelling between branches is in the conductivity, and is left out of the shares of the heat and of the medians.", "The grains' walls are taken to scatter every phonon. The values by axis within one grain have the bulk crystal's tunnelling.", "An element's sites are numbered in the order in which the structure lists them.", "Wavevectors q are in the reciprocal axes of the conventional cell.", "The values leave out spin–orbit coupling.", "The remaining notes are on the crystal's structure and ground state.", "The gap in r²SCAN is typically 20 to 30% too narrow, by our tests."], "caution": "The crystal's structure or ground state is in some doubt; see the notes after the results.", "values": {"conductivity_W_per_m_K": 7.3, "conductivity_by_axis_W_per_m_K": {"a": 7.1, "b": 7.1, "c": 7.6}, "isotopically_pure_conductivity_W_per_m_K": 7.3, "conductivity_in_100_nm_grains_W_per_m_K": 5.1, "conductivity_by_axis_within_one_100_nm_grain_W_per_m_K": {"a": 4.9, "b": 4.9, "c": 5.5}, "frequency_below_which_heat_is_carried_in_100_nm_grains_cm-1": {"50%": 101, "90%": 261}, "percent_of_heat_by_the_lowest_three_branches_in_100_nm_grains": 84, "lattice_thermal_diffusivity_mm2_per_s": 2.5, "isochoric_heat_capacity_MJ_per_m3_K": 2.87, "heat_carriers": {"median_free_path_nm": 30, "median_speed_km_per_s": 4.1, "median_lifetime_ps": 6.2, "percent_of_heat_capacity_that_carries_half_the_heat": 0.9}, "frequency_below_which_heat_is_carried_cm-1": {"50%": 82, "90%": 169}, "percent_of_heat_by_frequency_cm-1": {"0 to 50": 25, "50 to 100": 37, "100 to 150": 26, "150 to 200": 3, "200 to 250": 1, "250 to 300": 1, "300 to 350": 2, "over 350": 4}, "percent_of_heat_by_branch": {"1": 31, "2": 38, "3": 20, "4": 1, "5": 1, "6": 1, "7 to 30": 9}, "modes_that_carry_the_most_heat": [{"branch": 2, "at": "q = (1/11, 0, 0)", "equivalent_wavevectors": 6, "frequency_cm-1": 33, "speed_km_per_s": 5.4, "lifetime_ps": 44, "percent_of_heat": 6.4}, {"branch": 1, "at": "q = (1/11, 0, 0)", "equivalent_wavevectors": 6, "frequency_cm-1": 28, "speed_km_per_s": 4.6, "lifetime_ps": 56, "percent_of_heat": 5.9}, {"branch": 3, "at": "q = (1/11, 0, 0)", "equivalent_wavevectors": 6, "frequency_cm-1": 47, "speed_km_per_s": 7.1, "lifetime_ps": 16, "percent_of_heat": 4.1}, {"branch": 2, "at": "q = (1/11, 0, 1/3)", "equivalent_wavevectors": 6, "frequency_cm-1": 53, "speed_km_per_s": 5.1, "lifetime_ps": 21, "percent_of_heat": 2.7}, {"branch": 2, "at": "q = (0, 0, 1/3)", "equivalent_wavevectors": 2, "frequency_cm-1": 39, "speed_km_per_s": 4.7, "lifetime_ps": 35, "percent_of_heat": 1.8}, {"branch": 2, "at": "q = (1/11, 1/11, 0)", "equivalent_wavevectors": 6, "frequency_cm-1": 59, "speed_km_per_s": 5.0, "lifetime_ps": 16, "percent_of_heat": 1.6}, {"branch": 1, "at": "q = (1/11, 1/11, 0)", "equivalent_wavevectors": 6, "frequency_cm-1": 45, "speed_km_per_s": 3.8, "lifetime_ps": 25, "percent_of_heat": 1.5}, {"branch": 1, "at": "q = (0, 0, 1/3)", "equivalent_wavevectors": 2, "frequency_cm-1": 38, "speed_km_per_s": 4.6, "lifetime_ps": 31, "percent_of_heat": 1.5}], "heat_capacity_weighted_anharmonic_linewidth_percent_of_frequency": 2.1, "cubic_forces_at_classical_thermal_displacements_percent_of_harmonic": 14, "four_phonon_percent_of_heat_carrying_phonons_scattering": 9, "tunnelling_percent_of_conductivity": 6}, "measured": ["Measured: thermal conductivity 4.86 W/(m K) (along c, 295 K).", "Measured: thermal conductivity 4.14 W/(m K) (in the basal plane, 295 K)."], "structure": {"cell": {"a": 5.167, "c": 13.898}, "sites": [["Li", "3a", 0, 0, 0], ["Li", "3a", 0, 0, 0.5111], ["Zr", "3a", 0, 0, 0.7254], ["Te", "3a", 0, 0, 0.2211], ["O", "9b", 0.0359, 0.7083, 0.2951], ["O", "9b", 0.048, 0.3608, 0.8025]], "relaxed_in": "r²SCAN", "starting_structure": "a measured one from the Crystallography Open Database"}, "ground_state": {"method": "r²SCAN", "program": "dft", "energy_above_hull_meV_per_atom": 0, "magnetic_order": "none"}, "notes_on_the_results": {"notes": ["The conductivity would be 10% higher without four-phonon scattering, and unchanged in the relaxation-time approximation.", "Our own correction for the longest sound waves, which phono3py's mesh samples poorly, gives 12% of the conductivity.", "Tunnelling isn't calculated again for the mean values without four-phonon scattering, with one isotope of each element and in grains, but is held at 0.43 W/(m K).", "By the fitted force constants, the lowest optical mode at Γ is 179 cm⁻¹, moving the atoms mostly along c, with 79% of its kinetic energy on Li (76% on Li1) and 10% on O; and the lowest mode of the waves that double the cell, at q = (0, 1/2, 1), is 100 cm⁻¹, with 39% of its kinetic energy on Zr, 37% on Te and 20% on O (11% on O2).", "A separate calculation of its harmonic spectrum, by frozen waves, found no imaginary mode at its own wavevectors.", "The remaining notes are on the crystal's structure and ground state.", "The crystal's relaxation moved far from the starting structure."]}, "run_times": {"this_property": ["Drawing of randomly displaced supercells: 1 s on 4 vCPUs (AMD EPYC).", "r²SCAN single point, 144 runs: from 7 s (30 atoms, 9 k-points) to 24 s (50 atoms, 9 k-points) on 4 vCPUs (AMD EPYC), summing to 38 min.", "r²SCAN single point, 2 runs (50 atoms, 12 k-points): 12 to 17 s each on 16 vCPUs (AMD EPYC).", "r²SCAN DFPT permittivity and Born charges with their ground state (10 atoms, 98 k-points, further k-points of its own for the field's response): 10 s on 16 vCPUs (AMD EPYC).", "phono3py and FourPhonon, phonon Boltzmann transport with three-phonon scattering and randomly sampled four-phonon processes, after a fit of force constants to given forces (10 atoms, 1,089 three-phonon q-points): 4.3 min on 16 vCPUs (AMD EPYC).", "Together these used 3.9 vCPU-hours."]}}